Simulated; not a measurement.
{"formula": "RbKAl2Sn2", "space_group": "P4mm", "property": "Bader charges", "method": {"name": "r²SCAN, with Bader's analysis of the density", "program": "our DFT code", "known_error": "In our tests on over 100 crystals, our DFT code's and VASP's mean charges of an element differed by 0.01 e in the median, and by about 0.3 e at most, in perchlorates, where our DFT code's match a calculation with all the electrons."}, "notes": ["A Bader charge is not an oxidation state: in a salt it's usually smaller, and in an alloy it also counts how the atoms share the space.", "Our own script averages the atoms' charges, and gives any maximum of the density on a bond between two like atoms of a non-metal or metalloid to those atoms.", "Electrons between the atoms, as in an electride, count as an atom's unless the density has a maximum there.", "The values leave out spin–orbit coupling."], "structure": {"cell": {"a": 4.616, "c": 8.834}, "sites": [["Rb", "1a", 0, 0, 0], ["K", "1b", 0.5, 0.5, 0.3131], ["Al", "2c", 0.5, 0, 0.6444], ["Sn", "1a", 0, 0, 0.4555], ["Sn", "1b", 0.5, 0.5, 0.8315]], "relaxed_in": "r²SCAN", "starting_structure": "a calculated one from the Open Quantum Materials Database"}, "values": {"mean_charges_e": {"Rb": 0.7, "K": 0.74, "Al": 0.8, "Sn": -1.51}, "mean_basin_volumes_Å3": {"Rb": 31.8, "K": 24.7, "Al": 17.6, "Sn": 48.3}}, "ground_state": {"method": "r²SCAN", "program": "our DFT code", "energy_above_hull_meV_per_atom": 33, "magnetic_order": "none"}, "run_times": {"this_property": ["Our DFT code, r²SCAN single point with Bader charges (6 atoms, 486 k-points): 23 s on 4 vCPUs (Intel Xeon)."]}}